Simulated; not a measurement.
{"conductor": "Ru (hcp)", "boundary": "(10-11)[1-210] symmetric tilt boundary", "disorientation_deg": 58, "guest": "Al", "series": ["The resistance that guests add to the (10-11)[1-210] symmetric tilt boundary of Ru (hcp)", "The resistance that Al adds to conductors' grain boundaries"], "method": "Landauer transmission at zero bias between two semi-infinite perfect crystals, from plane-wave PAW DFT in our DFT code, in r²SCAN, PBEsol and LAK (the meta-GGA of Lebeda, Aschebrock and Kümmel), all on one structure. The junction's potential comes from a slab of 46 atoms, with about 15 Å or more of each crystal, k-points that span 38 Å or more, a Gaussian smearing of 0.1 eV and no search for lower electronic states. Each crystal's potential comes from a bulk run of its own. The plane waves fade out smoothly around 450 eV in r²SCAN, 360 eV in PBEsol and 570 eV in LAK. The conductance per area, G, is averaged over the electrons' energies at 300 K, with the atoms at rest, and is summed over 1,654 inequivalent k-points in r²SCAN, which the program refined. With G₁ and G₂ the perfect crystals' ballistic conductances, the specific resistance is 1/G − (1/G₁ + 1/G₂)/2, a formula that takes the arriving electrons' directions to be randomised. 1 fΩ m² is 10⁻¹⁵ Ω m². Those sizes and methods are of the cell with 7.6 guests per nm². The clean boundary has the same cutoffs, in its own repeat.", "structure_found_by": "The clean boundary is flat, ordered and at 0 K. 1,969 trials on interatomic potentials, ranked by the learned potential PET-MAD, proposed its forms. r²SCAN relaxed the best in a periodic bicrystal, whose boundaries are about 14 Å apart, and this is the lowest that ended soundly, or the simplest that ties with it. It was then set between two perfect crystals at r²SCAN's lattice, which were held at the offset of that bicrystal's grains, and r²SCAN relaxed the 19 Å between them again, in a slab with about 7 Å or more of each. At 1.52 guests per nm², a learned potential proposed the guest's sites, r²SCAN relaxed 4 of them, and the lowest sound one was taken. Each denser cell starts from that site in a smaller repeat, with no new search, so it needn't be the lowest form at its coverage, and whether it would form wasn't calculated. Every cell was relaxed as a bicrystal with guests at one of its two boundaries, whose grains could part and slide, and then between perfect crystals as the clean one was. The guests are an ordered array, and not a random one. The dilute guest had no moment over 0.1 μB, so no cell has spin.", "tests": "On 15 ordered grain boundaries in 11 conductors, 25 Å of each crystal in the slab changed the resistance by at most 0.5%. Relaxing a region about 10 Å thicker around each of those boundaries changed its resistance by at most 2%. As a second code, SIESTA with TBtrans repeated 200 of our smaller ordered boundaries in PBEsol, on the same structures and by the same formula. Of those, 95 had a guest, and 183 were drawn at random. It gave no result on 2 more. Our DFT code's whole resistance differed from SIESTA's by a median 1.3%, and by at most 20%. In seven null tests, in which the guest was the host's own atom in a shaken supercell, the resistance came within 1.5% of the clean boundary's, and our margin for a real change is twice that. Without the refined run, what the guests add in the main method moved by a median 0.2% of the clean boundary's resistance, and by at most 3%, in 51 cells of 19 cases. A null test at copper's coherent twin was then 3.6% off, so without that run the margin is 7% at a boundary that reflects under a tenth.", "lab_check": "We found no usable measurement of what a known amount of an impurity adds to a boundary's resistance. On elemental metals' clean boundaries this method missed its lab check, as in earlier studies, since real polycrystals resisted up to several times as much.", "the_dilute_site": {"about": "In r²SCAN, PBEsol and RPBE, on r²SCAN's structures, scaled to each method's lattice, at a fixed length and at 0 K. A negative energy favours the boundary over the guest's lowest site in the bulk. In 20 tests, twice the area moved such an energy by about 0.04 eV on average (3 to 6% of the mean size), and by 0.2 eV at most. The lab check above isn't of these energies.", "sort": "in place of Ru", "distance_from_the_boundary's_plane_A": 0.0}, "by_coverage": [{"guests_per_nm2": 1.52, "guests'_spacing_along_their_rows_and_between_those_A": [8.3, 7.9], "doubts": ["Some of these results are doubtful; see the notes after them."], "results": {"r²SCAN": {"specific_resistance_fOhm_m2": 0.467, "conductance_per_fOhm_m2": 0.9239, "perfect_crystal's_ballistic_conductance_per_fOhm_m2": 1.62, "percent_of_channels_reflected": 43.1, "program's_estimate_of_the_k_sum's_error_in_the_conductance_percent": 0.9}, "PBEsol": {"specific_resistance_fOhm_m2": 0.468, "conductance_per_fOhm_m2": 0.9206, "perfect_crystal's_ballistic_conductance_per_fOhm_m2": 1.62, "percent_of_channels_reflected": 43.1, "program's_estimate_of_the_k_sum's_error_in_the_conductance_percent": 0.8}, "LAK": {"specific_resistance_fOhm_m2": 0.471, "conductance_per_fOhm_m2": 0.922, "perfect_crystal's_ballistic_conductance_per_fOhm_m2": 1.63, "percent_of_channels_reflected": 43.4, "program's_estimate_of_the_k_sum's_error_in_the_conductance_percent": 0.8}}, "clean_boundary's_specific_resistance_fOhm_m2": {"r²SCAN": 0.284, "PBEsol": 0.284, "LAK": 0.288}, "added_resistance_fOhm_m2": {"r²SCAN": 0.183, "PBEsol": 0.184, "LAK": 0.183}, "added_as_percent_of_the_clean": {"r²SCAN": 64, "PBEsol": 65, "LAK": 64}, "agreement": "All 3 methods with a value have it raise the resistance, by 64% to 65%.", "in_r²SCAN": {"guest's_neighbours_within_1.25_times_its_shortest_bonds_A": {"Ru": [2.55, 2.55, 2.62, 2.62, 2.62, 2.62, 2.62, 2.66, 2.66, 2.71, 2.71]}, "widening_over_the_clean_boundary_A": -0.01, "grains'_slide_from_the_start_A": 0.0, "largest_change_in_a_distance_under_3.5_A_from_the_start_A": 0.01, "guest's_Bader_charge_e": 2.07}, "notes_on_the_results": {"doubts": ["In r²SCAN and PBEsol and LAK this cell or the clean one lacks the second, refined self-consistent run, so their difference is less sure."]}}, {"guests_per_nm2": 2.53, "guests'_spacing_along_their_rows_and_between_those_A": [6.3, 6.2], "doubts": ["Some of these results are doubtful; see the notes after them."], "results": {"r²SCAN": {"specific_resistance_fOhm_m2": 0.565, "conductance_per_fOhm_m2": 0.8466, "perfect_crystal's_ballistic_conductance_per_fOhm_m2": 1.62, "percent_of_channels_reflected": 47.9, "program's_estimate_of_the_k_sum's_error_in_the_conductance_percent": 0.8}, "PBEsol": {"specific_resistance_fOhm_m2": 0.568, "conductance_per_fOhm_m2": 0.8421, "perfect_crystal's_ballistic_conductance_per_fOhm_m2": 1.62, "percent_of_channels_reflected": 47.9, "program's_estimate_of_the_k_sum's_error_in_the_conductance_percent": 0.8}, "LAK": {"specific_resistance_fOhm_m2": 0.568, "conductance_per_fOhm_m2": 0.8456, "perfect_crystal's_ballistic_conductance_per_fOhm_m2": 1.63, "percent_of_channels_reflected": 48.1, "program's_estimate_of_the_k_sum's_error_in_the_conductance_percent": 0.8}}, "clean_boundary's_specific_resistance_fOhm_m2": {"r²SCAN": 0.284, "PBEsol": 0.284, "LAK": 0.288}, "added_resistance_fOhm_m2": {"r²SCAN": 0.281, "PBEsol": 0.285, "LAK": 0.28}, "added_as_percent_of_the_clean": {"r²SCAN": 99, "PBEsol": 100, "LAK": 97}, "agreement": "All 3 methods with a value have it raise the resistance, by 97% to 100%.", "in_r²SCAN": {"guest's_neighbours_within_1.25_times_its_shortest_bonds_A": {"Ru": [2.54, 2.54, 2.61, 2.62, 2.62, 2.62, 2.62, 2.66, 2.66, 2.7, 2.7]}, "widening_over_the_clean_boundary_A": -0.02, "grains'_slide_from_the_start_A": 0.0, "largest_change_in_a_distance_under_3.5_A_from_the_start_A": 0.1, "guest's_Bader_charge_e": 2.09}, "notes_on_the_results": {"doubts": ["In r²SCAN and PBEsol and LAK this cell or the clean one lacks the second, refined self-consistent run, so their difference is less sure."]}}, {"guests_per_nm2": 7.6, "guests'_spacing_along_their_rows_and_between_those_A": [2.7, 4.9], "doubts": ["Some of these results are doubtful; see the notes after them."], "results": {"r²SCAN": {"specific_resistance_fOhm_m2": 0.551, "conductance_per_fOhm_m2": 0.8572, "perfect_crystal's_ballistic_conductance_per_fOhm_m2": 1.62, "percent_of_channels_reflected": 47.2, "program's_estimate_of_the_k_sum's_error_in_the_conductance_percent": 0.6}, "PBEsol": {"specific_resistance_fOhm_m2": 0.543, "conductance_per_fOhm_m2": 0.8612, "perfect_crystal's_ballistic_conductance_per_fOhm_m2": 1.62, "percent_of_channels_reflected": 46.8, "program's_estimate_of_the_k_sum's_error_in_the_conductance_percent": 0.6}, "LAK": {"specific_resistance_fOhm_m2": 0.565, "conductance_per_fOhm_m2": 0.8474, "perfect_crystal's_ballistic_conductance_per_fOhm_m2": 1.63, "percent_of_channels_reflected": 47.9, "program's_estimate_of_the_k_sum's_error_in_the_conductance_percent": 0.6}}, "clean_boundary's_specific_resistance_fOhm_m2": {"r²SCAN": 0.284, "PBEsol": 0.284, "LAK": 0.288}, "added_resistance_fOhm_m2": {"r²SCAN": 0.267, "PBEsol": 0.26, "LAK": 0.277}, "added_as_percent_of_the_clean": {"r²SCAN": 94, "PBEsol": 92, "LAK": 96}, "agreement": "All 3 methods with a value have it raise the resistance, by 92% to 96%.", "in_r²SCAN": {"guest's_neighbours_within_1.25_times_its_shortest_bonds_A": {"Ru": [2.52, 2.52, 2.59, 2.6, 2.6, 2.6, 2.6, 2.64, 2.64], "Al": [2.7, 2.7]}, "widening_over_the_clean_boundary_A": -0.07, "grains'_slide_from_the_start_A": 0.01, "largest_change_in_a_distance_under_3.5_A_from_the_start_A": 0.05, "guest's_Bader_charge_e": 2.04}, "notes_on_the_results": {"doubts": ["In r²SCAN and PBEsol and LAK this cell or the clean one lacks the second, refined self-consistent run, so their difference is less sure."]}}], "the_boundary": {"about": "In r²SCAN, for the clean boundary in the periodic bicrystal. A bond joins atoms within 3.24 Å. An atom is disturbed if its neighbours lie, as a root mean square, over a tenth of the shortest bond from their places in either grain.", "lattice_constants_A": [2.704, 2.704, 4.262], "energy_J_m2": 0.591, "excess_volume_A3_per_A2": 0.06, "repeat's_area_A2": 13.2, "the_boundary's_plane_is": "a mirror", "disturbed_atoms_per_nm2": 15.2, "net_bonds_missing_per_nm2": 0.0, "shortest_distances_A": {"bicrystal": {"Ru–Ru": 2.53}, "bulk": {"Ru–Ru": 2.64}}}, "structure_at_7.6_guests_per_nm2": {"guest's_place_among_the_atoms_between_counted_from_0": 9, "repeat_in_the_plane_A": [[2.7041, 0.0, 0.0], [-1.352, 4.8633, 0.0]], "lower_crystal": {"fills_the_heights_below_A": 5.163, "vectors_A": [[-2.7041, 0.0, 0.0], [-1.3521, -4.8633, 0.0], [1.352, 1.1277, 2.0524]], "atoms_A": [["Ru", -2.031, 5.608, 6.36], ["Ru", -0.679, 4.117, 8.071]]}, "atoms_between_A": [["Ru", 0.673, 2.992, 6.017], ["Ru", 2.025, 0.748, 6.363], ["Ru", -0.679, 4.123, 8.07], ["Ru", 0.673, 1.876, 8.41], ["Ru", 2.025, 0.39, 10.135], ["Ru", -0.678, 3.011, 10.467], ["Ru", 0.674, 1.525, 12.157], ["Ru", 0.674, 4.072, 12.498], ["Ru", -0.678, 2.634, 14.399], ["Al", 0.673, 0.365, 14.399], ["Ru", 0.673, 4.073, 16.299], ["Ru", 0.673, 1.526, 16.64], ["Ru", -0.679, 3.012, 18.331], ["Ru", 2.025, 0.391, 18.662], ["Ru", 0.673, 1.876, 20.388], ["Ru", -0.679, 4.124, 20.727], ["Ru", 2.025, 0.748, 22.435], ["Ru", 0.673, 2.992, 22.781]], "upper_crystal": {"fills_the_heights_above_A": 23.634, "vectors_A": [[2.7041, 0.0, 0.0], [1.3521, 4.8633, 0.0], [-1.352, -1.1277, 2.0524]], "atoms_A": [["Ru", -0.679, 4.117, 20.727], ["Ru", -2.031, 5.609, 22.437]]}}, "run_times": ["r²SCAN relaxation between two leads, in our DFT code, 2 runs (30 atoms): 27 to 54 s each on 16 vCPUs (AMD EPYC).", "r²SCAN relaxation of a bicrystal and its third vector, in our DFT code, 2 runs (84 to 140 atoms): 69 to 199 s each on 32 vCPUs (AMD EPYC, Intel Xeon).", "r²SCAN relaxation of a bicrystal and its third vector, in our DFT code, 2 runs (84 to 140 atoms): 11 to 19 s each on one H200.", "r²SCAN relaxation between two leads, in our DFT code, 2 runs (90 to 150 atoms): 321 to 636 s each on 32 vCPUs (Intel Xeon).", "r²SCAN transmission in our DFT code, 2 runs (138 to 230 atoms): 2,633 to 3,920 s each on 32 vCPUs (Intel Xeon).", "PBEsol transmission in our DFT code, 2 runs (138 to 230 atoms): 2,956 to 4,041 s each on 32 vCPUs (AMD EPYC, Intel Xeon).", "LAK transmission in our DFT code, in which at least one calculation stopped for want of memory (230 atoms): 2,455 s on 32 vCPUs (Intel Xeon).", "LAK transmission in our DFT code (230 atoms): 266 s on one H100.", "r²SCAN transmission in our DFT code, 2 runs (46 atoms): 617 to 648 s each on 16 vCPUs (AMD EPYC, Intel Xeon).", "PBEsol transmission in our DFT code, 2 runs (46 atoms): 538 to 540 s each on 16 vCPUs (AMD EPYC).", "LAK transmission in our DFT code, 2 runs (46 atoms): 619 to 641 s each on 16 vCPUs (AMD EPYC, Intel Xeon).", "LAK transmission in our DFT code (138 atoms): 3,053 s on 32 vCPUs (Intel Xeon).", "r²SCAN relaxation of a bicrystal and its third vector, in our DFT code, 2 runs (28 atoms): 25 to 55 s each on 16 vCPUs (AMD EPYC)."]}